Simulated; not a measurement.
{"material": "β-Al₁.₅In₀.₅O₃/β-In₀.₂₅Ga₁.₇₅O₃ on β-In₀.₂₅Ga₁.₇₅O₃(010)", "family": "junctions of β-Ga₂O₃'s alloys", "design": {"substrate": "beta-In0.25Ga1.75O3", "face": "010", "first": "beta-Al1.5In0.5O3", "second": "beta-In0.25Ga1.75O3"}, "junction": "β-Al₁.₅In₀.₅O₃/β-In₀.₂₅Ga₁.₇₅O₃ on β-In₀.₂₅Ga₁.₇₅O₃(010)", "structure": "β-gallia", "substrate": "β-In₀.₂₅Ga₁.₇₅O₃", "face": "(010)", "method": {"program": "dft", "version": "0.2.0 for most permittivities and relaxations of superlattices", "settings": "PAW at 520 eV. Each layer is relaxed in r²SCAN as a strained bulk crystal. Its band edges are those of a dielectric-dependent hybrid, which is PBE0 with its share of exact exchange set once to the inverse of the layer's electronic permittivity in r²SCAN. r²SCAN adds the shifts from a finer k-mesh and from spin–orbit coupling. The potentials at the atoms of an r²SCAN superlattice line up the two layers, whose middles are held while the interfaces relax, and the barriers are the mean of its two interfaces'."}, "check_against_measurements": {"summary": "The barrier for electrons was compared with 10 measured junctions of β-(Al,Ga)₂O₃ on β-Ga₂O₃ (Bhuiyan et al., 2020, 2021 and 2023; Wakabayashi et al., 2018), each a valence offset from photoemission plus measured gaps, with up to 52% Al, which was rounded to eighths. Its mean error was 0.07 eV in a value and 0.12 eV in a change between two junctions, but nine of the ten come from one laboratory and are uncertain by 0.15 to 0.2 eV, and four are on (100), which isn't offered here since its calculated value depends by up to 0.2 eV on where the alloy's cell is cut. The barrier for holes, on which the type of alignment rests, failed its check, and the face's effect, alloys with In or more Al, other substrates and the gaps are unchecked.", "properties": {"barrier for electrons": {"bar": "met", "least_change_taken_as_resolved": "0.2 eV"}}, "failed": {"barrier for holes": "an error in a change of 0.133 eV, against a bar of 0.06 and 0.125 for predicting no change"}}, "warnings": "An alloy is one small ordered cell, the interfaces are undoped, and the atoms don't vibrate. Whether a layer could be grown, or would relax its strain, separate or take another structure, is untested.", "definitions": "The barrier for electrons is the second layer's conduction edge less the first's, and that for holes is the first's valence edge less the second's. Of the four methods, the last is the result, and the only one that the check against measurements speaks of. The substrate only sets the lattice in the plane. Strain is positive under tension, against a lattice that in an alloy is interpolated linearly between calculated ones.", "barriers_from_the_first_layer_into_the_second_eV": {"r²SCAN": {"electrons": -0.991, "holes": 0.206}, "HSE06": {"electrons": -0.878, "holes": 0.167}, "dielectric-dependent hybrid": {"electrons": -1.05, "holes": -0.168}, "that hybrid with spin–orbit coupling": {"electrons": -1.051, "holes": -0.168}}, "calculated_alignment": "straddling (type I)", "layers": [{"material": "β-Al₁.₅In₀.₅O₃", "is_an_ordered_model_of_an_alloy": true, "strains_along_the_cell_vectors_in_the_plane_percent": [1.54, 1.25], "principal_strains_in_the_plane_percent": [1.01, 1.65], "strain_along_the_growth_percent": -0.2, "mean_bonds_A": {"In–O": 2.151, "Al–O": 1.98, "Al–O in tetrahedra": 1.783}, "electronic_permittivity_r2scan": 3.23, "share_of_exact_exchange": 0.31, "orbitals_of_the_edges_r2scan": {"valence": {"O 2p": 0.969, "Al 3p": 0.02}, "conduction": {"O 2s": 0.277, "O 2p": 0.092, "In 5s": 0.328, "In 5p": 0.019, "Al 3s": 0.274, "Al 3p": 0.01}}, "gap_eV": {"r²SCAN": 3.567, "HSE06": 4.622, "dielectric-dependent hybrid": 5.964, "that hybrid with spin–orbit coupling": 5.966}, "structure_before_relaxing_A": {"symbols": ["O", "O", "O", "O", "O", "O", "O", "O", "O", "O", "O", "O", "In", "In", "Al", "Al", "Al", "Al", "Al", "Al"], "cell": [[5.861, 0.0, 0.0], [-2.865968, 12.101253, 0.0], [0.0, 0.0, 3.011037]], "positions": [[0.171825, 1.996707, 0.0], [2.803931, 2.093517, 0.0], [0.084757, 6.002222, 0.0], [2.910275, 6.099032, 0.0], [0.191102, 10.007736, 0.0], [2.823207, 10.104546, 0.0], [4.343259, 0.048405, 1.505518], [1.624086, 3.95711, 1.505518], [4.256191, 4.05392, 1.505518], [-1.261159, 8.047333, 1.505518], [1.370947, 8.144143, 1.505518], [-1.348227, 12.052848, 1.505518], [3.046217, 4.114426, 0.0], [-0.051185, 7.986827, 0.0], [1.381799, 1.9362, 1.505518], [1.613233, 10.165053, 1.505518], [4.401558, 1.089113, 0.0], [-1.406526, 11.01214, 0.0], [0.026458, 4.961514, 1.505518], [2.968574, 7.139739, 1.505518]]}, "structure_after_relaxing_A": {"symbols": ["O", "O", "O", "O", "O", "O", "O", "O", "O", "O", "O", "O", "In", "In", "Al", "Al", "Al", "Al", "Al", "Al"], "cell": [[5.861, 0.0, 0.0], [-2.865968, 12.101253, 0.0], [0.0, 0.0, 3.029024]], "positions": [[0.16235, 1.762781, -0.0], [2.768911, 1.900802, -0.0], [0.131267, 5.79853, -0.0], [2.863765, 6.302723, 0.0], [0.226121, 10.200451, 0.0], [2.832683, 10.338472, 0.0], [4.348749, 0.102184, 1.514512], [1.430057, 3.755595, 1.514512], [4.367709, 4.045735, 1.514512], [-1.372677, 8.055518, 1.514512], [1.564976, 8.345658, 1.514512], [-1.353717, 11.999069, 1.514512], [2.95422, 4.100974, -0.0], [0.040812, 8.000279, 0.0], [1.331863, 1.753409, 1.514512], [1.663169, 10.347844, 1.514512], [4.383414, 1.026816, -0.0], [-1.388382, 11.074437, 0.0], [0.029812, 4.867053, 1.514512], [2.96522, 7.2342, 1.514512]]}}, {"material": "β-In₀.₂₅Ga₁.₇₅O₃", "is_an_ordered_model_of_an_alloy": true, "strains_along_the_cell_vectors_in_the_plane_percent": [0.0, 0.0], "principal_strains_in_the_plane_percent": [0.0, 0.0], "strain_along_the_growth_percent": 0.03, "mean_bonds_A": {"In–O": 2.141, "Ga–O": 2.011, "Ga–O in tetrahedra": 1.848}, "electronic_permittivity_r2scan": 3.82, "share_of_exact_exchange": 0.262, "orbitals_of_the_edges_r2scan": {"valence": {"O 2p": 0.984, "Ga 3d": 0.011}, "conduction": {"O 2s": 0.308, "O 2p": 0.015, "In 5s": 0.106, "Ga 4s": 0.559, "Ga 4p": 0.011}}, "gap_eV": {"r²SCAN": 2.782, "HSE06": 3.912, "dielectric-dependent hybrid": 4.746, "that hybrid with spin–orbit coupling": 4.747}, "structure_before_relaxing_A": {"symbols": ["O", "O", "O", "O", "O", "O", "O", "O", "O", "O", "O", "O", "In", "Ga", "Ga", "Ga", "Ga", "Ga", "Ga", "Ga"], "cell": [[5.861, 0.0, 0.0], [-2.865968, 12.101253, 0.0], [0.0, 0.0, 3.086]], "positions": [[0.171825, 1.996707, 0.0], [2.803931, 2.093517, 0.0], [0.084757, 6.002222, 0.0], [2.910275, 6.099032, 0.0], [0.191102, 10.007736, 0.0], [2.823207, 10.104546, 0.0], [4.343259, 0.048405, 1.543], [1.624086, 3.95711, 1.543], [4.256191, 4.05392, 1.543], [-1.261159, 8.047333, 1.543], [1.370947, 8.144143, 1.543], [-1.348227, 12.052848, 1.543], [3.046217, 4.114426, 0.0], [-0.051185, 7.986827, 0.0], [1.381799, 1.9362, 1.543], [1.613233, 10.165053, 1.543], [4.401558, 1.089113, 0.0], [-1.406526, 11.01214, 0.0], [0.026458, 4.961514, 1.543], [2.968574, 7.139739, 1.543]]}, "structure_after_relaxing_A": {"symbols": ["O", "O", "O", "O", "O", "O", "O", "O", "O", "O", "O", "O", "In", "Ga", "Ga", "Ga", "Ga", "Ga", "Ga", "Ga"], "cell": [[5.861, 0.0, 0.0], [-2.865968, 12.101253, 0.0], [0.0, 0.0, 3.086981]], "positions": [[0.136097, 1.854593, 0.0], [2.745886, 1.959608, 0.0], [0.1395, 6.067991, 0.0], [2.956919, 6.281229, 0.0], [0.186594, 10.015025, 0.0], [2.810455, 10.108569, 0.0], [4.326819, 0.004316, 1.54349], [1.513977, 3.885846, 1.54349], [4.414574, 4.054143, 1.54349], [-1.205242, 8.082825, 1.54349], [1.381438, 8.207431, 1.54349], [-1.386282, 11.984936, 1.54349], [3.024133, 4.14363, 0.0], [-0.011925, 8.022356, 0.0], [1.319384, 1.822645, 1.54349], [1.597009, 10.188692, 1.54349], [4.357974, 1.011979, 0.0], [-1.42324, 10.978329, 0.0], [0.061855, 5.051211, 1.54349], [3.004398, 7.287177, 1.54349]]}}], "superlattice": {"thicknesses_A": {"β-Al₁.₅In₀.₅O₃": 10.6, "β-In₀.₂₅Ga₁.₇₅O₃": 10.8}, "atoms_held": [2, 5, 9, 12, 16, 19, 22, 25, 29, 32, 36, 39, 44, 47, 50, 53, 58, 61, 64, 67, 71, 74, 78, 81, 85, 88, 93, 96, 100, 103, 107, 110, 113, 116, 121, 124, 127, 130, 135, 138], "structure_before_relaxing_A": {"symbols": ["O", "O", "O", "O", "O", "O", "O", "O", "O", "O", "O", "O", "O", "O", "O", "O", "O", "O", "O", "O", "O", "O", "O", "O", "O", "O", "O", "O", "O", "O", "O", "O", "O", "O", "O", "O", "O", "O", "O", "O", "O", "O", "In", "In", "In", "In", "In", "In", "In", "Al", "Al", "Al", "Al", "Al", "Al", "Al", "Al", "Al", "Al", "Al", "Al", "Al", "Al", "Al", "Al", "Al", "Al", "Al", "Al", "Al", "O", "O", "O", "O", "O", "O", "O", "O", "O", "O", "O", "O", "O", "O", "O", "O", "O", "O", "O", "O", "O", "O", "O", "O", "O", "O", "O", "O", "O", "O", "O", "O", "O", "O", "O", "O", "O", "O", "O", "O", "O", "O", "In", "In", "In", "Ga", "Ga", "Ga", "Ga", "Ga", "Ga", "Ga", "Ga", "Ga", "Ga", "Ga", "Ga", "Ga", "Ga", "Ga", "Ga", "Ga", "Ga", "Ga", "Ga", "Ga", "Ga", "Ga", "Ga", "Ga"], "cell": [[5.861, 0.0, 0.0], [-2.865968, 12.101253, 0.0], [0.0, 0.0, 21.406018]], "positions": [[0.16235, 1.762781, 0.0], [0.16235, 1.762781, 3.029024], [0.16235, 1.762781, 6.058048], [0.16235, 1.762781, 9.087072], [2.768911, 1.900802, 3.029024], [2.768911, 1.900802, 6.058048], [2.768911, 1.900802, 9.087072], [0.131267, 5.79853, 0.0], [0.131267, 5.79853, 3.029024], [0.131267, 5.79853, 6.058048], [0.131267, 5.79853, 9.087072], [2.863765, 6.302723, 3.029024], [2.863765, 6.302723, 6.058048], [2.863765, 6.302723, 9.087072], [0.226121, 10.200451, 0.0], [0.226121, 10.200451, 3.029024], [0.226121, 10.200451, 6.058048], [0.226121, 10.200451, 9.087072], [2.832683, 10.338472, 3.029024], [2.832683, 10.338472, 6.058048], [2.832683, 10.338472, 9.087072], [4.348749, 0.102184, 1.514512], [4.348749, 0.102184, 4.543536], [4.348749, 0.102184, 7.57256], [1.430057, 3.755595, 1.514512], [1.430057, 3.755595, 4.543536], [1.430057, 3.755595, 7.57256], [1.430057, 3.755595, 10.601584], [4.367709, 4.045735, 1.514512], [4.367709, 4.045735, 4.543536], [4.367709, 4.045735, 7.57256], [-1.372677, 8.055518, 1.514512], [-1.372677, 8.055518, 4.543536], [-1.372677, 8.055518, 7.57256], [-1.372677, 8.055518, 10.601584], [1.564976, 8.345658, 1.514512], [1.564976, 8.345658, 4.543536], [1.564976, 8.345658, 7.57256], [-1.353717, 11.999069, 1.514512], [-1.353717, 11.999069, 4.543536], [-1.353717, 11.999069, 7.57256], [-1.353717, 11.999069, 10.601584], [2.95422, 4.100974, 0.0], [2.95422, 4.100974, 3.029024], [2.95422, 4.100974, 6.058048], [2.95422, 4.100974, 9.087072], [0.040812, 8.000279, 3.029024], [0.040812, 8.000279, 6.058048], [0.040812, 8.000279, 9.087072], [1.331863, 1.753409, 1.514512], [1.331863, 1.753409, 4.543536], [1.331863, 1.753409, 7.57256], [1.663169, 10.347844, 1.514512], [1.663169, 10.347844, 4.543536], [1.663169, 10.347844, 7.57256], [1.663169, 10.347844, 10.601584], [4.383414, 1.026816, 0.0], [4.383414, 1.026816, 3.029024], [4.383414, 1.026816, 6.058048], [4.383414, 1.026816, 9.087072], [-1.388382, 11.074437, 3.029024], [-1.388382, 11.074437, 6.058048], [-1.388382, 11.074437, 9.087072], [0.029812, 4.867053, 1.514512], [0.029812, 4.867053, 4.543536], [0.029812, 4.867053, 7.57256], [2.96522, 7.2342, 1.514512], [2.96522, 7.2342, 4.543536], [2.96522, 7.2342, 7.57256], [2.96522, 7.2342, 10.601584], [0.136097, 1.854593, 12.145075], [0.136097, 1.854593, 15.232056], [0.136097, 1.854593, 18.319037], [2.745886, 1.959608, 12.145075], [2.745886, 1.959608, 15.232056], [2.745886, 1.959608, 18.319037], [2.745886, 1.959608, 0.0], [0.1395, 6.067991, 12.145075], [0.1395, 6.067991, 15.232056], [0.1395, 6.067991, 18.319037], [2.956919, 6.281229, 12.145075], [2.956919, 6.281229, 15.232056], [2.956919, 6.281229, 18.319037], [2.956919, 6.281229, 0.0], [0.186594, 10.015025, 12.145075], [0.186594, 10.015025, 15.232056], [0.186594, 10.015025, 18.319037], [2.810455, 10.108569, 12.145075], [2.810455, 10.108569, 15.232056], [2.810455, 10.108569, 18.319037], [2.810455, 10.108569, 0.0], [4.326819, 0.004316, 10.601584], [4.326819, 0.004316, 13.688565], [4.326819, 0.004316, 16.775546], [4.326819, 0.004316, 19.862527], [1.513977, 3.885846, 13.688565], [1.513977, 3.885846, 16.775546], [1.513977, 3.885846, 19.862527], [4.414574, 4.054143, 10.601584], [4.414574, 4.054143, 13.688565], [4.414574, 4.054143, 16.775546], [4.414574, 4.054143, 19.862527], [-1.205242, 8.082825, 13.688565], [-1.205242, 8.082825, 16.775546], [-1.205242, 8.082825, 19.862527], [1.381438, 8.207431, 10.601584], [1.381438, 8.207431, 13.688565], [1.381438, 8.207431, 16.775546], [1.381438, 8.207431, 19.862527], [-1.386282, 11.984936, 13.688565], [-1.386282, 11.984936, 16.775546], [-1.386282, 11.984936, 19.862527], [3.024133, 4.14363, 12.145075], [3.024133, 4.14363, 15.232056], [3.024133, 4.14363, 18.319037], [-0.011925, 8.022356, 12.145075], [-0.011925, 8.022356, 15.232056], [-0.011925, 8.022356, 18.319037], [-0.011925, 8.022356, 0.0], [1.319384, 1.822645, 10.601584], [1.319384, 1.822645, 13.688565], [1.319384, 1.822645, 16.775546], [1.319384, 1.822645, 19.862527], [1.597009, 10.188692, 13.688565], [1.597009, 10.188692, 16.775546], [1.597009, 10.188692, 19.862527], [4.357974, 1.011979, 12.145075], [4.357974, 1.011979, 15.232056], [4.357974, 1.011979, 18.319037], [-1.42324, 10.978329, 12.145075], [-1.42324, 10.978329, 15.232056], [-1.42324, 10.978329, 18.319037], [-1.42324, 10.978329, 0.0], [0.061855, 5.051211, 10.601584], [0.061855, 5.051211, 13.688565], [0.061855, 5.051211, 16.775546], [0.061855, 5.051211, 19.862527], [3.004398, 7.287177, 13.688565], [3.004398, 7.287177, 16.775546], [3.004398, 7.287177, 19.862527]]}, "structure_after_relaxing_A": {"symbols": ["O", "O", "O", "O", "O", "O", "O", "O", "O", "O", "O", "O", "O", "O", "O", "O", "O", "O", "O", "O", "O", "O", "O", "O", "O", "O", "O", "O", "O", "O", "O", "O", "O", "O", "O", "O", "O", "O", "O", "O", "O", "O", "In", "In", "In", "In", "In", "In", "In", "Al", "Al", "Al", "Al", "Al", "Al", "Al", "Al", "Al", "Al", "Al", "Al", "Al", "Al", "Al", "Al", "Al", "Al", "Al", "Al", "Al", "O", "O", "O", "O", "O", "O", "O", "O", "O", "O", "O", "O", "O", "O", "O", "O", "O", "O", "O", "O", "O", "O", "O", "O", "O", "O", "O", "O", "O", "O", "O", "O", "O", "O", "O", "O", "O", "O", "O", "O", "O", "O", "In", "In", "In", "Ga", "Ga", "Ga", "Ga", "Ga", "Ga", "Ga", "Ga", "Ga", "Ga", "Ga", "Ga", "Ga", "Ga", "Ga", "Ga", "Ga", "Ga", "Ga", "Ga", "Ga", "Ga", "Ga", "Ga", "Ga"], "cell": [[5.861, 0.0, 0.0], [-2.865968, 12.101253, 0.0], [0.0, 0.0, 21.406018]], "positions": [[0.129561, 1.779756, 0.05833], [0.155279, 1.770106, 3.036582], [0.16235, 1.762781, 6.058048], [0.122209, 1.78355, 9.026012], [2.772649, 1.917914, 3.024354], [2.768911, 1.900802, 6.058048], [2.781488, 1.919227, 9.03693], [0.147477, 6.005857, 0.073123], [0.15373, 5.815788, 3.052653], [0.131267, 5.79853, 6.058048], [0.148622, 5.864445, 9.00839], [2.908226, 6.343592, 3.002484], [2.863765, 6.302723, 6.058048], [2.917665, 6.356409, 9.124732], [0.209555, 10.045087, 0.043971], [0.218128, 10.182514, 3.023719], [0.226121, 10.200451, 6.058048], [0.213182, 10.176267, 9.096152], [2.830136, 10.300418, 3.03049], [2.832683, 10.338472, 6.058048], [2.824557, 10.275964, 9.082588], [4.336738, 0.057205, 1.522331], [4.348749, 0.102184, 4.543536], [4.342372, 0.076421, 7.560596], [1.441364, 3.799648, 1.499142], [1.430057, 3.755595, 4.543536], [1.440087, 3.764757, 7.577979], [1.498244, 3.837161, 10.625383], [4.407546, 4.088343, 1.513562], [4.367709, 4.045735, 4.543536], [4.36724, 4.05722, 7.57318], [-1.302045, 8.048248, 1.358152], [-1.372677, 8.055518, 4.543536], [-1.373858, 8.084973, 7.587468], [-1.307061, 8.052401, 10.777856], [1.509589, 8.29201, 1.438752], [1.564976, 8.345658, 4.543536], [1.55043, 8.3425, 7.583564], [-1.357201, 12.026357, 1.564949], [-1.353717, 11.999069, 4.543536], [-1.360948, 11.99206, 7.575216], [-1.367421, 11.974425, 10.565072], [3.008892, 4.108994, -0.01493], [2.966836, 4.132031, 3.014728], [2.95422, 4.100974, 6.058048], [2.974364, 4.142345, 9.096466], [0.021652, 7.983958, 2.982276], [0.040812, 8.000279, 6.058048], [0.009516, 8.002835, 9.146101], [1.337864, 1.784212, 1.538942], [1.331863, 1.753409, 4.543536], [1.342935, 1.760588, 7.559336], [1.616852, 10.281516, 1.541039], [1.663169, 10.347844, 4.543536], [1.658058, 10.31916, 7.557204], [1.617887, 10.268356, 10.577331], [4.370747, 1.010032, 0.027893], [4.379696, 1.022681, 3.023848], [4.383414, 1.026816, 6.058048], [4.364627, 1.011149, 9.063855], [-1.398574, 11.058892, 3.042751], [-1.388382, 11.074437, 6.058048], [-1.407713, 11.037383, 9.06713], [0.056199, 4.941951, 1.509904], [0.029812, 4.867053, 4.543536], [0.035005, 4.864343, 7.555102], [2.98757, 7.266713, 1.471168], [2.96522, 7.2342, 4.543536], [2.965733, 7.250058, 7.579935], [2.98116, 7.276027, 10.65797], [0.136667, 1.838288, 12.138481], [0.136097, 1.854593, 15.232056], [0.135126, 1.842765, 18.327711], [2.741298, 1.943223, 12.158002], [2.745886, 1.959608, 15.232056], [2.743129, 1.955115, 18.319132], [2.787674, 1.918502, 0.050204], [0.138737, 6.063598, 12.131788], [0.1395, 6.067991, 15.232056], [0.147045, 6.063738, 18.329665], [2.918048, 6.277791, 12.114671], [2.956919, 6.281229, 15.232056], [2.951769, 6.272213, 18.316686], [2.915862, 6.266277, 0.01746], [0.205254, 10.044583, 12.096834], [0.186594, 10.015025, 15.232056], [0.188845, 10.022295, 18.334461], [2.771817, 10.213412, 12.08883], [2.810455, 10.108569, 15.232056], [2.799563, 10.134088, 18.339421], [2.787603, 10.212972, 0.050759], [4.334796, 0.035098, 10.553531], [4.319759, 0.013047, 13.687814], [4.326819, 0.004316, 16.775546], [4.328881, 0.064155, 19.928201], [1.505538, 3.884759, 13.697791], [1.513977, 3.885846, 16.775546], [1.501401, 3.860597, 19.866506], [4.38029, 4.013015, 10.621158], [4.411703, 4.068032, 13.689043], [4.414574, 4.054143, 16.775546], [4.412906, 4.058018, 19.85994], [-1.21502, 8.084541, 13.710641], [-1.205242, 8.082825, 16.775546], [-1.201272, 8.058531, 19.840737], [1.503252, 8.294958, 10.692525], [1.387562, 8.218494, 13.685234], [1.381438, 8.207431, 16.775546], [1.391281, 8.217056, 19.869153], [-1.386603, 11.974083, 13.684254], [-1.386282, 11.984936, 16.775546], [-1.370777, 11.984847, 19.868137], [3.004398, 4.124945, 12.165371], [3.024133, 4.14363, 15.232056], [3.021019, 4.127963, 18.317062], [-0.003387, 8.052337, 12.197987], [-0.011925, 8.022356, 15.232056], [-0.005289, 8.027208, 18.309575], [0.011317, 8.026696, -0.054281], [1.308776, 1.788236, 10.579702], [1.319349, 1.806729, 13.683411], [1.319384, 1.822645, 16.775546], [1.294785, 1.806621, 19.893395], [1.612179, 10.210277, 13.668986], [1.597009, 10.188692, 16.775546], [1.604036, 10.233666, 19.897071], [4.35561, 0.998177, 12.125455], [4.357974, 1.011979, 15.232056], [4.35257, 1.003381, 18.335926], [-1.418702, 10.991188, 12.122205], [-1.42324, 10.978329, 15.232056], [-1.422793, 10.985426, 18.323705], [-1.409685, 11.008565, 0.027152], [0.037984, 4.982859, 10.62636], [0.062091, 5.055923, 13.686668], [0.061855, 5.051211, 16.775546], [0.062314, 5.055519, 19.883047], [3.002161, 7.266112, 13.675843], [3.004398, 7.287177, 16.775546], [3.004119, 7.262552, 19.869117]]}}, "run_times": ["r²SCAN relaxation of a strained layer in the DFT code, 2 runs (20 atoms): 21 to 73 s each on 16 vCPUs (AMD EPYC, Intel Xeon).", "r²SCAN bands and permittivity of a strained layer in the DFT code, 2 runs (20 atoms): 58 to 154 s each on 16 vCPUs (AMD EPYC, Intel Xeon).", "r²SCAN, HSE06, dielectric-dependent hybrid and spin–orbit levels of a strained layer in the DFT code, 2 runs (20 atoms): 53 to 131 s each on 16 vCPUs (AMD EPYC, Intel Xeon).", "r²SCAN relaxation of the superlattice (140 atoms): 174 s on 16 vCPUs (AMD EPYC)."]}